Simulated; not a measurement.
{"formula": "Ba2Cu(OH)6", "space_group": "P2_1/c", "property": "magnetic ordering temperature, exchange couplings and magnons", "method": {"name": "r²SCAN+U (U = 3 eV on Cu) fit to collinear orders' energies, with a classical Monte Carlo", "program": "The DFT code and UppASD 6.0.2", "known_error": "Our tests had too few crystals with such spins to give its error."}, "notes": ["These values belong to the calculated collinear order, which may well not be the real one, and another order would have others.", "The couplings are from the energies of collinear orders, with the relaxed crystal held. 17 runs were made, in cells of up to 60 atoms. The k-meshes have 16 to 36 points.", "Without a U, this fit gave KCuF₃ five times its measured temperature, so with spins on Cu its temperatures may be far too high.", "The model leaves out anisotropy, which can hold a collinear order against a small gain.", "The Curie–Weiss temperature is much rougher than an ordering temperature, and can have the wrong sign where couplings compete.", "A coupling's neighbours are the number of such pairs that an atom of its first site has, on average.", "With the same couplings, quantum spins S would have mean-field and Curie–Weiss temperatures (S + 1)/S times as large as these classical ones.", "With a U the couplings and magnons may still be too strong. Classical spins order too low, which can hide that in the temperature.", "The remaining notes are on the crystal's structure and ground state.", "In our tests on ten oxides and oxychlorides of divalent Cu, the gap in r²SCAN with a U missed measured ones by 0.4 eV on average, and was from 1.0 too narrow to 0.4 too wide.", "r²SCAN+U can choose the wrong magnetic order, or give one to a crystal that really has none."], "caution": "Some of these results are doubtful; see the notes after them.", "values": {"neel_temperature_K": null, "mean_field_temperature_K": null, "curie_weiss_temperature_K": -0.57, "model_keeps_the_order": false, "magnon_bandwidth_meV": null, "mean_spins_with_what_they_induce_μB": {"Cu": 1.0}, "chief_couplings": [{"pair": "Cu–Cu", "distance_Å": 5.98, "neighbours": 4, "spins": "opposed", "J_meV": -0.04}, {"pair": "Cu–Cu", "distance_Å": 6.0, "neighbours": 2, "spins": "parallel", "J_meV": 0.01}, {"pair": "Cu–Cu", "distance_Å": 6.16, "neighbours": 4, "spins": "opposed", "J_meV": 0.02}, {"pair": "Cu–Cu", "distance_Å": 6.5, "neighbours": 2, "spins": "parallel", "J_meV": -0.03}]}, "structure": {"cell": {"a": 6.002, "b": 6.499, "c": 10.051, "beta": 124.12}, "sites": [["Ba", "4e", 0.2847, 0.0689, 0.7482], ["Cu", "2a", 0, 0, 0], ["O", "4e", 0.1411, 0.026, 0.2289], ["O", "4e", 0.1922, 0.7379, 0.0385], ["O", "4e", 0.4455, 0.2469, 0.0591], ["H", "4e", 0.2729, 0.5816, 0.7928], ["H", "4e", 0.2811, 0.7374, 0.9815], ["H", "4e", 0.3415, 0.1503, 0.4774]], "relaxed_in": "r²SCAN+U (U = 3 eV on Cu)", "starting_structure": "a measured one from the Crystallography Open Database"}, "ground_state": {"method": "r²SCAN+U", "program": "dft", "energy_above_hull_meV_per_atom": 0, "magnetic_order": "antiferromagnetic", "kind_of_order_is_decided_in_this_method": false}, "notes_on_the_results": {"notes": ["They are fitted to E = −Σ J e·e over pairs of unit vectors, so a positive J favours parallel spins. There are 6 couplings, out to 8.8 Å, which take in those of longer bonds. Of the couplings, 2 are too small to tell from none, and taken as none. The fit misses the energies by 0.00 meV per spin, where those energies span 0.23 meV per spin.", "All of one atom's couplings add up to: Cu +0.06 meV. In such a sum each counts as positive where it favours this order. In the model, parallel spins lie 0.10 meV per spin above this order, with the structure held.", "Cooled in UppASD, the model ends in a spiral or canted state, 0.04 meV per spin below this order. That gain is 59.1% of the cooled state's energy. In that state the Cu–Cu pairs at 6.00 Å that are parallel in this order have a mean cosine of −1.00, and the Cu–Cu pairs at 6.16 Å that are opposed in this order have a mean cosine of +0.92.", "In a classical Monte Carlo (UppASD) the cooled state orders at 0.30 K, against 0.57 K in mean field. Since that state isn't the collinear order that was calculated, neither of its temperatures is given as a value.", "The remaining notes are on the crystal's structure and ground state.", "The magnetic order is undecided, since the lowest states are too close to rank with confidence.", "The gap depends on the order: in r²SCAN+U and on the same k-points, another state, with a net moment of 1.0 μB per formula unit, has a gap that is 0.12 eV narrower."]}, "run_times": {"this_property": ["r²SCAN+U single point, 17 runs (spin-polarised): from 12 s (30 atoms, 36 k-points) to 33 s (60 atoms, 18 k-points) on 16 vCPUs (AMD EPYC), summing to 6.4 min.", "UppASD, classical Heisenberg Monte Carlo temperature scan with the model's ground state (2 spins and 12 couplings per cell, supercells of some thousands of spins): 29 s on 16 vCPUs (Intel Xeon).", "Together these used 1.8 vCPU-hours."]}}